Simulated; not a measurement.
{"formula": "LiSr2OsO6", "space_group": "Fm-3m", "property": "magnetic ground state among collinear orders", "method": {"name": "r²SCAN", "program": "dft", "known_error": "On oxides and halides that come out as metals without a U in our tests, it told rightly whether a magnet has a net moment or is an antiferromagnet in 25 of 44, and gave moments to 32 of 38 that have no magnetic order. Its competing phases and elements may have used any of our builds. Put on one zero, their energies agreed within 0.13 meV per atom in nine of ten, but about one magnetic run in fifty ended in another state."}, "notes": ["The moments are spins alone, and a site's is that within a sphere whose radius is about 0.4 of its atom's shortest bond. That holds only a third to three quarters of a 4d or 5d ion's spin.", "The values with spin–orbit coupling rest on a further run, with no atom moved and the spins started along c. All the others leave it out.", "The polarisation is averaged over about 0.1 eV.", "Without a U, r²SCAN can turn an insulating oxide or halide with moments into a metal.", "The magnetic orders were compared without spin–orbit coupling, which is strong on Os, and can change which is lowest.", "r²SCAN can give a metal moments that are too large, or that the real one lacks, and can choose the wrong order."], "caution": "Some of these results are doubtful; see the notes after them.", "structure": {"cell": {"a": 7.827}, "sites": [["Li", "4a", 0, 0, 0], ["Sr", "8c", 0.25, 0.25, 0.25], ["Os", "4b", 0.5, 0.5, 0.5], ["O", "24e", 0.2603, 0, 0]], "relaxed_in": "r²SCAN", "starting_structure": "a calculated one from the Materials Project"}, "values": {"magnetic_order": "ferromagnetic", "kind_of_order_is_decided_in_this_method": true, "net_moment_μB_per_formula_unit": 1.0, "magnetisation_T": 0.097, "site_moments_μB": {"Os": 0.44, "O": 0.03}, "spin_polarisation_at_fermi_level_percent": 94, "with_spin_orbit": {"sizes_of_spin_moments_μB": {"Os": 0.41}, "net_spin_moment_μB_per_formula_unit": 0.92}, "without_it_on_the_same_k_points": {"sizes_of_spin_moments_μB": {"Os": 0.44}, "net_spin_moment_μB_per_formula_unit": 0.99}, "list_of_orders": [{"order": "parallel spins", "energy_meV_per_magnetic_atom": 0}, {"order": "spins opposed in 1/4 of the Os–Os pairs at 5.53 Å", "energy_meV_per_magnetic_atom": 9.0}, {"order": "spins opposed in half of the Os–Os pairs at 5.53 Å", "energy_meV_per_magnetic_atom": 14.8}, {"order": "spins opposed in 2/3 of the Os–Os pairs at 5.53 Å (0.2 μB on Os)", "energy_meV_per_magnetic_atom": 35}]}, "ground_state": {"method": "r²SCAN", "program": "dft", "energy_above_hull_meV_per_atom": 0}, "notes_on_the_results": {"notes": ["By their coarse meshes of k-points, the list's energies can be several meV off.", "This is the lowest state found from nine collinear starts. The list's distances and energies, per Os, are from rougher runs with fewer k-points, on the structure relaxed from parallel spins. With the two compared states relaxed and with the full k-points, the best other state of short period (spins opposed in half of the pairs at 5.53 Å) lies 16.4 meV per Os higher. An order that turns over less often, as with two layers up and two down, or unevenly, as with one spin in four, lies closer to parallel spins, at +9.7 meV per Os with the full k-points, but isn't counted as the best other state. The list leaves out the state without moments, which lies at +44.", "The Os ions lie on a symmetry axis and, by a rough count from the net moment, may have their d level partly filled. Uniform strains that split it led to no clearly lower state, but no run started from a Jahn–Teller distortion that alternates from ion to ion. So r²SCAN could have missed a gap that needs such a distortion, or an order of the orbitals or charges.", "The minority spin has a gap of 1.42 eV, with the Fermi level within 0.05 eV of its upper edge."]}}